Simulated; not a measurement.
{"formula": "Rb2Li2CaBr6", "space_group": "C2/m", "property": "band gap", "method": {"name": "HSE06, without phonons or spin–orbit coupling, but for the values that name the coupling", "program": "dft"}, "notes": ["Coordinates of k are in the reciprocal axes of the conventional cell."], "values": {"band_gap_eV": 5.44, "gap_type": "indirect", "valence_top_at": "zone-boundary point k = (1, 0, 0)", "conduction_bottom_at": "Γ", "least_direct_gap_eV": 5.48, "least_direct_gap_at": "Γ", "band_gap_with_spin_orbit_eV": 5.41}, "structure": {"cell": {"a": 13.336, "b": 7.774, "c": 7.962, "beta": 117.51}, "sites": [["Rb", "4i", 0.2183, 0, 0.6799], ["Li", "4i", 0.4375, 0, 0.25], ["Ca", "2a", 0, 0, 0], ["Br", "4i", 0.2379, 0, 0.1209], ["Br", "8j", 0.051, 0.2485, 0.2971]], "relaxed_in": "r²SCAN+rVV10", "starting_structure": "a calculated one from the Alexandria database"}, "ground_state": {"method": "r²SCAN+rVV10", "program": "dft", "energy_above_hull_meV_per_atom": 71, "band_gap_eV": 4.82, "magnetic_order": "none"}, "notes_on_the_results": {"notes": ["The gap with spin–orbit coupling is HSE06's, less the 0.03 eV that the coupling takes from the gap in r²SCAN on this structure."], "on_the_method": {"known_error": "In our tests on ten ionic halides to which it gave 4 to 6 eV, HSE06 was 1.1 to 2.6 eV narrower than the measured band gap."}}, "run_times": {"this_property": ["HSE06 single point with band energies (11 atoms, 16 k-points, bands at 3 k-points): 13 s on 16 vCPUs (Intel Xeon).", "r²SCAN single point, 2 runs (11 atoms): 7 s (3×3×3 k-mesh) and 17 s (5×5×5 k-mesh) on 4 vCPUs (Intel Xeon).", "r²SCAN single point with band energies (11 atoms, 3×3×3 k-mesh, bands at 81 k-points): 21 s on 16 vCPUs (Intel Xeon).", "r²SCAN single point with band energies (11 atoms, 3×3×3 k-mesh, bands at 20 k-points): 13 s on 4 vCPUs (Intel Xeon).", "r²SCAN+SOC single point with band energies (11 atoms, 3×3×3 k-mesh, with a search for the band edges over many further k-points): 12 s on 16 vCPUs (Intel Xeon).", "Together these used 15 vCPU-minutes.", "Of these, the runs added for a study of the band edges with spin–orbit coupling (methods run: r²SCAN, r²SCAN+SOC) used 11 vCPU-minutes.", "A calculation may also rest on runs that weren't added for it."]}}